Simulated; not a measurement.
{"formula": "As2Se3", "space_group": "C2/m", "property": "a dopant's or impurity's charge states, levels and formation energy", "of": {"defect": "Ca on As's site", "site": ["As", "4i", 0.2954, 0, 0.8623]}, "series": ["Guests on As's site in As2Se3 (C2/m)", "Ca on As's site in different crystals"], "results": {"r²SCAN+rVV10": {"method": {"name": "r²SCAN+rVV10 supercell at one k-point, searched from several starting structures in PBEsol, corrected for its size, and set against HSE06's band edges, with the energies of the states that are stable or nearly so from a larger supercell of 100 atoms at four k-points", "program": "VASP 6.6.1 for the supercells and the alignment of the band edges, and our DFT code for the host's permittivities, gap in HSE06 and competing phases, with our own scripts for the search, the relaxations and the size correction", "known_error": "As it's run here, 23 levels of single acceptors were 0.20 eV from measured ones on average, or 48% of their mean depth, and mostly too deep. It gave no value for 1 more, which may be the harder ones. For impurities of all sorts it missed our pass mark in Ge, since it lacked over a fifth of the levels and it often mistook the change from one guest to another: 29 levels were 24% of the gap off on average, and mostly too high. The tests of the method as it's run here weren't blind: the calculation, and our rules for which values count, were refined after results on those cases had been seen, though nothing was fitted to them. With earlier builds and no larger supercell, a blind test missed our pass mark on 15 acceptors, whose depths were 0.20 eV from measured ones on average (75% of the mean depth), and mostly too large. Formation energies were checked only for 8 interstitial 3d metals in Si, and were 0.43 eV (16%) from measured ones on average, and mostly too low.", "formation_energies": "They are VASP's, all lowered by 0.04 eV, which is our DFT code's difference from it on single points at a charge of −1, each with its own elements. That is because VASP's PAW files here are lighter."}, "values": {"host_band_gap_in_HSE06_eV": 1.06, "stable_charges": [0, -1], "further_charges_may_be_stable": true, "transition_levels": [{"charges": "0/-1", "rests_on": "a hydrogen-like model with r²SCAN's band mass", "above_valence_band_eV": 0.0, "below_conduction_band_eV": 1.06, "kind": "shallow acceptor"}], "formation_energy_with_fermi_level_at_valence_band_top_eV": {"0": 1.03, "-1": 1.04}, "formation_energy_with_fermi_level_in_mid_gap_eV": 0.51, "growth_for_these_energies": {"favours_the_defect": "most", "chemical_potentials_from_elements_at_0_K_eV": {"Ca": -4.65, "As": -0.31}, "in_equilibrium_with": ["elemental Se", "solid CaSe from the Materials Project"]}}, "bader_charges": {"method": "Bader's partition of r²SCAN+rVV10's density in our DFT code, on VASP's structures and spins, in units of e. They are usually much smaller than formal charges.", "by_the_cell's_charge": {"−1": {"guest": 1.43, "atom_that_it_replaces": 0.66, "nearest_neighbours": [{"element": "Se", "count": 6, "mean_charge": -0.59, "in_the_perfect_crystal": -0.4}]}}}, "second_code": {"method": "Our DFT code repeated the stable states in r²SCAN+rVV10 as single points on VASP's structures and spins, with its own PAW files and its own energies of the elements. It then searched each for a lower electronic state, with the spin free and the atoms held. The structures, the band edges, any change in a larger supercell and any hydrogen-like estimate are taken from the first calculation, so those aren't checked.", "formation_energy_from_the_elements_in_mid_gap": {"VASP_eV": -3.8, "dft_eV": -3.83, "difference_as_percent": -0.9}, "search_by_charge": {"−1": "It found no state more than 0.05 eV lower."}}}, "HSE06": {"method": {"name": "HSE06 supercell at one k-point, with the atoms relaxed from where r²SCAN+rVV10 left them after a search in PBEsol, and corrected for its size, with r²SCAN+rVV10's changes of energy in a larger supercell of 100 atoms at four k-points", "program": "Our DFT code, after the semilocal runs in VASP 6.6.1, with our own scripts for the search, the relaxations and the size correction", "known_error": "As it's run here, 22 levels of single acceptors were 0.12 eV from measured ones on average, or 29% of their mean depth. It gave no value for 2 more, which may be the harder ones. For impurities of all sorts it missed our pass mark in Ge, since it lacked over a fifth of the levels and it often mistook the change from one guest to another: 30 levels were 24% of the gap off on average, and mostly too high. The tests of the method as it's run here weren't blind: the calculation, and our rules for which values count, were refined after results on those cases had been seen, though nothing was fitted to them."}, "values": {"host_band_gap_eV": 1.02, "stable_charges": null, "transition_levels": [{"charges": "0/-1", "above_valence_band_eV": null, "below_conduction_band_eV": null}]}}, "DD-RSH-CAM": {"method": {"name": "DD-RSH-CAM supercell at one k-point, with the atoms relaxed from where r²SCAN+rVV10 left them after a search in PBEsol, and corrected for its size, with r²SCAN+rVV10's changes of energy in a larger supercell of 100 atoms at four k-points", "program": "Our DFT code, after the semilocal runs in VASP 6.6.1, with our own scripts for the search, the relaxations and the size correction", "known_error": "As it's run here, 20 levels of single acceptors were 0.53 eV from measured ones on average, or 122% of their mean depth, and mostly too deep. We count that as a miss. It gave no value for 4 more, which may be the harder ones. For impurities of all sorts it missed our pass mark in Ge, since it lacked over a fifth of the levels and it often mistook the change from one guest to another: 30 levels were 23% of the gap off on average, and mostly too high. The tests of the method as it's run here weren't blind: the calculation, and our rules for which values count, were refined after results on those cases had been seen, though nothing was fitted to them."}, "values": {"host_band_gap_eV": 0.94, "stable_charges": [0, -1], "further_charges_may_be_stable": true, "transition_levels": [{"charges": "0/-1", "rests_on": "a hydrogen-like model with r²SCAN's band mass", "above_valence_band_eV": 0.0, "below_conduction_band_eV": 0.94, "kind": "shallow acceptor"}]}}}, "agreement": "The functionals r²SCAN+rVV10 and DD-RSH-CAM agree that this defect can turn negative (an acceptor level), and that it is stable at a charge of 0 and −1. A level counts here however deep it is, and needn't dope the crystal. Further charges may be stable in each. The defect has no settled list of charges in HSE06. The one level that can be compared is (0/−1): r²SCAN+rVV10 and DD-RSH-CAM make it shallow by the same hydrogen-like model, and differ by under 1% of the gap. Levels that aren't settled in HSE06 are left out of this comparison, and may differ more. These results aren't independent: the hybrids start from r²SCAN+rVV10's structures and spins, or from each other's, and try no other charge, and r²SCAN+rVV10 takes HSE06's band edges.", "formation_energy_from_the_elements_in_mid_gap": {"about": "The guest comes from its element at 0 K, and any atom that it replaces returns to its own, so no compound limits their chemical potentials. The Fermi level is in the middle of HSE06's gap, and each method has its own lowest charge there. The elements have r²SCAN's structures and magnetic orders in each method, but for weak moments and moves worth under 0.05 eV, and any change that r²SCAN found in a larger supercell is added in each. Unless it's noted otherwise, the r²SCAN and rev-vdW-DF2 values are VASP's, shifted by our DFT code's difference from it on single points in r²SCAN. The HSE06 value comes from the same code and supercells as its levels, with no dispersion forces. The rev-vdW-DF2 value comes from single points in VASP on r²SCAN's structures and spins, at each charge within 0.5 eV of the lowest in r²SCAN. HSE06's and rev-vdW-DF2's formation energies haven't been checked against measurements.", "r²SCAN+rVV10": {"program": "VASP, shifted towards our DFT code", "charge": -1, "energy_eV": -3.83}, "HSE06": {"no_value": "It isn't settled in this method."}, "rev-vdW-DF2": {"program": "VASP, shifted towards our DFT code", "charge": -1, "energy_eV": -3.27}, "agreement": {"on_the_sign": "they agree", "spread_eV": 0.56, "spread_as_percent_of_the_mean_size": 16}}, "explaining_quantities": {"about": "These are for the first supercell, and the charges that came out stable, except those whose energy is only an estimate. Each functional relaxes from the last one's structure, and stops once it's predicted to gain under 8 meV more (16 in r²SCAN, after its first step), so distances may be a few hundredths of an Å off its own minimum, or still the last one's. One k-point can split bonds that should be equal, by as much as 6% for a soft centre in a narrow gap, and so a splitting of that size doesn't show a real distortion. A guest's move off its site may be false too. Orbitals are Kohn–Sham ones at the supercell's one k-point, which misses the band edges, and count from that functional's own valence-band top with no correction for the cell's charge, so they aren't transition levels. The nearest atoms needn't all be bonded.", "host_band_edges_on_r²SCAN+rVV10's_structure_with_the_mean_potentials_aligned": {"r²SCAN+rVV10": {"valence_band_top_eV": 0.0, "conduction_band_bottom_eV": 0.74}, "HSE06": {"valence_band_top_eV": -0.15, "conduction_band_bottom_eV": 0.91}}, "host_static_permittivity_in_r²SCAN_principal_values": [13.2, 77.5, 100.7], "r²SCAN+rVV10": {"moments_and_shares": "within VASP's atomic spheres", "nearest_atoms_of_the_replaced_atom_Å": {"Se": [2.53, 2.61, 2.61, 2.76, 2.76, 2.83]}, "by_charge": {"-1": {"nearest_atoms_Å": {"Se": [2.84, 2.84, 2.86, 2.87, 2.87, 2.88]}, "guest_off_its_site_Å": 0.21, "largest_move_of_a_host_atom_Å": 0.3, "the_cell's_moment_μB": 0, "highest_filled_orbital": {"eV": -0.16, "percent_on_the_guest": 0}, "lowest_empty_orbital": {"eV": 1.02, "percent_on_the_guest": 0}}}}, "HSE06": {"moments_and_shares": "Hirshfeld's and Voronoi's, in our DFT code", "nearest_atoms_of_the_replaced_atom_Å": {"Se": [2.51, 2.6, 2.6, 2.76, 2.76, 2.83]}, "by_charge": {"-1": {"is_settled": false, "nearest_atoms_Å": {"Se": [2.85, 2.85, 2.85, 2.85, 2.86, 2.86]}, "guest_off_its_site_Å": 0.2, "largest_move_of_a_host_atom_Å": 0.31, "the_cell's_moment_μB": 0, "highest_filled_orbital": {"eV": -0.18, "percent_on_the_guest": 0}, "lowest_empty_orbital": {"eV": 1.38, "percent_on_the_guest": 0}}}}, "DD-RSH-CAM": {"moments_and_shares": "Hirshfeld's and Voronoi's, in our DFT code", "nearest_atoms_of_the_replaced_atom_Å": {"Se": [2.52, 2.6, 2.6, 2.76, 2.76, 2.82]}, "by_charge": {"-1": {"nearest_atoms_Å": {"Se": [2.85, 2.85, 2.86, 2.86, 2.86, 2.86]}, "guest_off_its_site_Å": 0.19, "largest_move_of_a_host_atom_Å": 0.31, "the_cell's_moment_μB": 0, "highest_filled_orbital": {"eV": -0.17, "percent_on_the_guest": 0}, "lowest_empty_orbital": {"eV": 1.29, "percent_on_the_guest": 0}}}}}, "structure": {"host": {"relaxed_in": "r²SCAN+rVV10", "relaxed_by": "our DFT code", "cell": {"a": 13.681, "b": 3.733, "c": 9.505, "beta": 94.74}, "sites": [["As", "4i", 0.1153, 0, 0.4327], ["As", "4i", 0.2954, 0, 0.8623], ["Se", "4i", 0.131, 0, 0.966], ["Se", "4i", 0.2728, 0, 0.3345], ["Se", "4i", 0.4666, 0, 0.7111]], "starting_structure": "a measured one from the Crystallography Open Database"}, "defect_in_r²SCAN+rVV10": {"supercell_vectors_Å": [[-0.808, 0.0, 9.471], [6.841, -9.333, 0.016], [6.841, 9.333, 0.016]], "the_16_nearest_atoms_from_the_guest_by_charge_Å": {"-1": [["Se", 0.77, -2.01, 1.85], ["Se", 0.77, 2.02, 1.85], ["Se", 2.37, 0.0, -1.6], ["Se", -0.96, -1.94, -1.88], ["Se", -0.96, 1.94, -1.88], ["Se", -2.58, 0.0, 1.29], ["As", 1.25, 1.92, -2.8], ["As", 1.25, -1.92, -2.8], ["As", -1.6, -1.82, 2.7], ["As", -1.6, 1.83, 2.7], ["As", -0.11, 3.75, 0.19], ["As", -0.11, -3.74, 0.19], ["As", -2.25, 0.0, -3.92], ["Se", -2.48, 3.68, 1.07], ["Se", -2.48, -3.68, 1.07], ["Se", 2.29, 3.73, -1.38]]}}}, "notes": {"on all the methods": ["Charges from +1 to −1 were calculated, in a supercell of 50 atoms whose images lie 9.5 Å apart. There, at one mean-value k-point, away from Γ, VASP relaxed 47 defect structures with PBEsol, and then, with r²SCAN+rVV10, the best at each charge that the defect held. A relaxation stops, often at its first step in the second functional, once it is predicted to gain under 4 meV more in the first or 8 meV in the second (16 after its first step), and that gain is counted. One that runs out of steps may have up to 50 meV left. The size correction (after Kumagai and Oba) uses a static permittivity of 13 to 101 by axis. Of the structures in PBEsol, 16 began from random distortions on the reported site, at charges of +1 and −1, and eleven of these came to no usable end. Where PBEsol left other forms near the best there, the lowest few were relaxed in r²SCAN+rVV10 too. That stage found no clearly lower state that is counted. Each of two sites of As had its own search through the charges. The numbers here are for the site As2, on which the defect costs least in r²SCAN+rVV10, to within 0.05 eV, at a charge of −1.", "At a charge of +1 the search's last stage found a form 0.4 eV lower in PBEsol. It isn't counted, since it moved atoms too far out for this cell, may have distorted the crystal as a whole, or didn't settle in r²SCAN+rVV10, so such a state isn't ruled out, and the energy and levels at that charge may be off by as much.", "The levels on the other site are only for information, and are from r²SCAN+rVV10's energies in the first supercell, counted from HSE06's valence-band top. On As1 it costs 0.02 eV less in mid-gap, and has (0/−1) shallow, under 0.01 eV from the valence-band top by a hydrogen-like model.", "Only the nearest neighbours are listed, so longer bonds may be left out.", "An element's sites are numbered in the order in which the structure lists them.", "Every value leaves out spin–orbit coupling, which in r²SCAN+rVV10 hardly changes the host's gap.", "The host was relaxed with its symmetry kept. On a coarser k-mesh that both codes took, VASP's gap with the supercell's PAW files differs from our DFT code's in HSE06 by −0.013 eV (−1.2%), and in DD-RSH-CAM by +0.009 eV (+0.9%).", "DD-RSH-CAM's share of exact exchange comes from the electronic permittivity in r²SCAN, and wasn't made self-consistent. Fitted to the screening in the random-phase approximation on r²SCAN's bands, its inverse range is 1.22 Å⁻¹.", "The search can still miss a lower structure. In 91 settled defects of a random sample, twelve further random starting structures at each charge that they held lowered the least energy at some Fermi level by over 0.1 eV in 11, in r²SCAN's first supercell. The median of those falls was 0.4 eV (17% of the gap), and the largest 1.9 eV. Counting unstable charges too, 27 of 424 states fell by over 0.1 eV. This record's values include no such further random structures.", "To scale any error here, 0.1 eV is 9.4% of this crystal's gap in HSE06. The tests and other runs of ours that the methods' notes cite mostly used earlier builds of the programs."], "on r²SCAN+rVV10": ["Aligned by the mean electrostatic potential, HSE06's valence-band top lies 0.15 eV below r²SCAN+rVV10's, and its conduction-band bottom 0.17 eV above r²SCAN+rVV10's, whose gap is 0.74 eV with the supercell's settings. Unless it is said below, a deep level stays put while those edges move, so its depth changes by that edge's shift.", "With r²SCAN+rVV10, VASP also relaxed the states that are stable or nearly so in a larger supercell, of 100 atoms whose images lie 13.7 Å apart, and corrected them likewise. That changed their energies by +0.18 eV at −1. In that cell they and the perfect crystal were last relaxed with four k-points in place of one, which by itself changed their energies by up to 0.02 eV. The results include those changes, while the structures are the first cell's. Any other charge takes the change of the nearest one that was repeated. Counting from the valence-band top, the first cell alone gave (0/−1) shallow, under 0.01 eV from the valence-band top by a hydrogen-like model. A still larger cell might move the formation energy by up to as much again, either way.", "The level (0/−1) is shallow: no deeper state of its hole was found by a search that began in PBEsol, and a hydrogen-like model with a calculated band mass of 0.57 free-electron masses binds it by under 0.01 eV. No positive state was found to be stable in the gap (though the crossing (+1/−1) lies only 0.19 eV inside the valence band).", "At a charge of −1, it has 6 Se at 2.84 to 2.88 Å, where As had 6 Se at 2.53 to 2.85 Å.", "At a charge of +1 it or the atoms near it can rearrange, but the best such structure that was found misses being stable by 0.37 eV where it comes nearest: it has 6 Se at 2.78 to 2.91 Å, where As had 6 Se at 2.53 to 2.85 Å, and lies 0.5 Å off the site, and 2 Se atoms have moved 0.7 Å off their sites, and two Se have formed a bond of 2.44 Å.", "These numbers aren't settled, and are only for information. With the Fermi level at the valence-band top, the formation energy came out at 1.41 eV at a charge of +1.", "With the Fermi level less than 0.02 eV below the conduction-band bottom its energy is below zero, so it would form until it had pushed the Fermi level back.", "The chemical potentials rest on energies at 0 K in r²SCAN+rVV10, by our DFT code, of the elements, the host and any competing phases, each relaxed within its symmetry and searched for lower magnetic states in small cells. Those phases were picked from lists of known and predicted crystals by earlier calculations and learned potentials' estimates, so one may have been missed. Unmeasured cells that seem to be only the host with a little of the guest weren't counted."], "on HSE06": ["Our DFT code then relaxed the perfect cell and three of the defect's structures in HSE06, on the same lattice but without dispersion forces. The perfect cell's atoms moved by up to 0.03 Å, which gained 0.09 eV, and the defect's structures were given the same moves beforehand. The valence-band top and the gap of 1.02 eV are HSE06's by our DFT code for the crystal's own cell, whose atoms were relaxed likewise, but on a k-mesh and with its symmetry kept. That narrowed the gap by 0.04 eV.", "This hybrid lacks a form that a semilocal search found. A form at a charge of +1, which couldn't be counted, may leave 0 unstable, so the energy and levels at 0 aren't settled. At a charge of +1 a lower form was found that couldn't be counted, so its energy and levels aren't settled.", "At each structure's end our DFT code searched for a lower electronic state, with the net spin free. The atoms were held in that search, so it can miss a state that is lower only once they have moved. For the states that count it found none more than 0.03 eV lower.", "With r²SCAN+rVV10, VASP also relaxed the states that are stable or nearly so in a larger supercell, of 100 atoms whose images lie 13.7 Å apart, and corrected them likewise. That changed their energies by +0.18 eV at −1. In that cell they and the perfect crystal were last relaxed with four k-points in place of one, which by itself changed their energies by up to 0.02 eV. HSE06 wasn't run in that cell, and its energies at those charges are given the same changes. Any other charge takes the change of the nearest one that was repeated.", "As the Fermi level rises through the gap, the defect's charge seems to go from 0 to −1. (0/−1) is shallow: no deeper state of its hole was found, and a hydrogen-like model with a calculated band mass of 0.57 free-electron masses binds it by under 0.01 eV. No positive state was found to be stable in the gap (though the crossing (+1/−1) lies only 0.06 eV inside the valence band).", "Counting from the valence-band top, the study from r²SCAN+rVV10's energies, in HSE06's gap of 1.06 eV on r²SCAN's structure, has (0/−1) shallow, under 0.01 eV from the valence-band top by a hydrogen-like model.", "At a charge of −1, it has 6 Se at 2.85 Å, where As had 6 Se at 2.51 to 2.85 Å.", "At a charge of +1 it can rearrange, but the best such structure that was found misses being stable by 0.12 eV where it comes nearest: it has 6 Se at 2.78 to 2.90 Å, where As had 6 Se at 2.51 to 2.85 Å, and lies 0.5 Å off the site, and 2 Se atoms have moved 0.7 Å off their sites, and two Se have formed a bond of 2.41 Å.", "In HSE06 some of the charge is in a band at a charge of 0, so that state is left out.", "The defect's own relaxation in HSE06 gained 0.05 eV at +1 and 0.03 eV at −1.", "These further numbers aren't settled. A state at a charge of 0 isn't counted, since some of the charge is in a band. If it is counted, then by HSE06's own states, at +1, 0 and −1, (0/−1) lies 0.02 eV inside the valence band. The energy of so spread a hole depends on the cell. At its one k-point, the perfect crystal's highest filled level lies 0.17 eV below the valence-band top, and the hole gains up to 0.11 eV by exchange with itself."], "on DD-RSH-CAM": ["Our DFT code then relaxed the perfect cell and three of the defect's structures in DD-RSH-CAM, on the same lattice but without dispersion forces. The perfect cell's atoms moved by up to 0.02 Å, which gained 0.05 eV, and the defect's structures were given the same moves beforehand. The valence-band top and the gap of 0.94 eV are DD-RSH-CAM's by our DFT code for the crystal's own cell, whose atoms were relaxed likewise, but on a k-mesh and with its symmetry kept. That narrowed the gap by 0.02 eV. DD-RSH-CAM's share of exact exchange falls from 100% at short range to 6% at long range, which is the inverse of the crystal's electronic permittivity, and is half way between at 0.4 Å.", "At each structure's end our DFT code searched for a lower electronic state, with the net spin free. The atoms were held in that search, so it can miss a state that is lower only once they have moved. For the states that count it found none more than 0.03 eV lower.", "With r²SCAN+rVV10, VASP also relaxed the states that are stable or nearly so in a larger supercell, of 100 atoms whose images lie 13.7 Å apart, and corrected them likewise. That changed their energies by +0.18 eV at −1. In that cell they and the perfect crystal were last relaxed with four k-points in place of one, which by itself changed their energies by up to 0.02 eV. DD-RSH-CAM wasn't run in that cell, and its energies at those charges are given the same changes. Any other charge takes the change of the nearest one that was repeated.", "As the Fermi level rises through the gap, the defect's charge goes from 0 to −1. (0/−1) is shallow: no deeper state of its hole was found, and a hydrogen-like model with a calculated band mass of 0.57 free-electron masses binds it by under 0.01 eV. No positive state was found to be stable in the gap (though the crossing (+1/−1) lies only 0.14 eV inside the valence band).", "Counting from the valence-band top, the study from r²SCAN+rVV10's energies, in HSE06's gap of 1.1 eV, has (0/−1) shallow, under 0.01 eV from the valence-band top by a hydrogen-like model.", "At a charge of −1, it has 6 Se at 2.86 Å, where As had 6 Se at 2.52 to 2.84 Å.", "At a charge of +1 it can rearrange, but the best such structure that was found misses being stable by 0.28 eV where it comes nearest: it has 6 Se at 2.79 to 2.87 Å, where As had 6 Se at 2.52 to 2.84 Å, and lies 0.5 Å off the site, and 2 Se atoms have moved 0.7 Å off their sites, and two Se have formed a bond of 2.40 Å.", "In DD-RSH-CAM some of the charge is in a band at a charge of 0, so that state is left out.", "The defect's own relaxation in DD-RSH-CAM gained 0.03 eV at +1 and 0.03 eV at −1.", "These further numbers aren't settled. A state at a charge of 0 isn't counted, since some of the charge is in a band. If it is counted, then by DD-RSH-CAM's own states, at +1, 0 and −1, (0/−1) lies 0.02 eV inside the valence band. The energy of so spread a hole depends on the cell. At its one k-point, the perfect crystal's highest filled level lies 0.16 eV below the valence-band top, and the hole gains up to 0.10 eV by exchange with itself.", "A shallow level's depth isn't the hybrid's own, since the model takes the mass and permittivity that the study in r²SCAN used."]}, "run_times": ["HSE06 single point, with a search for lower states, in our DFT code (50 atoms): 231 s on 8 vCPUs (AMD EPYC).", "HSE06 relaxation, with a search for lower states, in our DFT code, 4 runs (50 atoms): 121 to 951 s each on 8 vCPUs (AMD EPYC, Intel Xeon).", "HSE06 band edges of the host in our DFT code (10 atoms): 22 s on 16 vCPUs (AMD EPYC).", "HSE06 relaxation of the host's own cell in our DFT code (10 atoms): 69 s on 8 vCPUs (AMD EPYC).", "HSE06 band edges of the host in our DFT code (10 atoms): 39 s on 8 vCPUs (AMD EPYC).", "DD-RSH-CAM single point, with a search for lower states, in our DFT code (50 atoms): 186 s on 8 vCPUs (AMD EPYC).", "DD-RSH-CAM relaxation, with a search for lower states, in our DFT code, 4 runs (50 atoms): 165 to 1,690 s each on 8 vCPUs (AMD EPYC, Intel Xeon).", "DD-RSH-CAM band edges of the host in our DFT code (10 atoms): 30 s on 16 vCPUs (AMD EPYC).", "DD-RSH-CAM relaxation of the host's own cell in our DFT code (10 atoms): 66 s on 8 vCPUs (AMD EPYC).", "DD-RSH-CAM band edges of the host in our DFT code (10 atoms): 181 s on 8 vCPUs (Intel Xeon).", "HSE06 single point of a reference in our DFT code, 2 runs (1 to 2 atoms): 12 to 28 s each on 8 vCPUs (AMD EPYC).", "r²SCAN+rVV10 single point, with a search for lower states, in our DFT code, 2 runs (50 atoms): 43 to 147 s each on 8 vCPUs (AMD EPYC, Intel Xeon).", "r²SCAN+rVV10 single point of a reference in our DFT code, 2 runs (1 to 2 atoms): 4 to 7 s each on 8 vCPUs (AMD EPYC, Intel Xeon)."]}